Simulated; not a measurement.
{"formula": "Mg4CdSe5", "space_group": "P3m1", "property": "dielectric response", "method": {"name": "r²SCAN perturbation theory for the field, and r²SCAN+rVV10 finite displacements for the vibrations, at 0 K", "program": "dft", "known_error": "In our tests against measurements, in r²SCAN, electronic permittivities of main-group and closed-shell compounds were typically 4% too high (65 crystals), and static ones under 20 were 4% off (85, mostly measured at room temperature)."}, "notes": ["The indices and the reflectance, at normal incidence, hold well below the gap and above the vibrations, and the polarisability is by Clausius and Mossotti's relation. A single permittivity is a mean over directions, and the single index and the reflectance follow from the mean electronic permittivity. The principal indices are listed lowest first, and the birefringence is their spread.", "Tensors have x along a and y in the plane of a and b, and a Born tensor is that of the atom at its site's listed position, with a row for each direction of the field. An element's sites are numbered in the structure's order.", "The listed frequencies are harmonic, at Γ and transverse, with each degenerate set given once. Stability away from Γ wasn't calculated.", "The static permittivity is for a cell that keeps its shape, so it leaves out any part from a piezoelectric strain.", "The remaining notes are on the crystal's structure and ground state.", "The gap in r²SCAN+rVV10 is typically 20 to 30% too narrow, by our tests."], "caution": "Some of these results are doubtful; see the notes after them.", "structure": {"cell": {"a": 4.232, "c": 34.205}, "sites": [["Mg", "1a", 0, 0, 0], ["Mg", "1a", 0, 0, 0.1974], ["Mg", "1a", 0, 0, 0.395], ["Mg", "1a", 0, 0, 0.5926], ["Mg", "1a", 0, 0, 0.7964], ["Mg", "1b", "1/3", "2/3", 0.0986], ["Mg", "1b", "1/3", "2/3", 0.2962], ["Mg", "1b", "1/3", "2/3", 0.4938], ["Cd", "1b", "1/3", "2/3", 0.6932], ["Cd", "1b", "1/3", "2/3", 0.8968], ["Se", "1a", 0, 0, 0.1222], ["Se", "1a", 0, 0, 0.3198], ["Se", "1a", 0, 0, 0.5174], ["Se", "1a", 0, 0, 0.7212], ["Se", "1a", 0, 0, 0.9248], ["Se", "1b", "1/3", "2/3", 0.0234], ["Se", "1b", "1/3", "2/3", 0.221], ["Se", "1b", "1/3", "2/3", 0.4186], ["Se", "1b", "1/3", "2/3", 0.6158], ["Se", "1b", "1/3", "2/3", 0.8194]], "relaxed_in": "r²SCAN+rVV10", "starting_structure": "a calculated one from the Alexandria database"}, "values": {"static_permittivity": 7.18, "electronic_permittivity": 4.6, "ionic_permittivity": 2.59, "refractive_index": 2.14, "principal_refractive_indices": [2.141, 2.141, 2.149], "birefringence": 0.008, "reflectance_below_the_gap": 0.132, "electronic_polarisability_Å3_per_formula_unit": 34.5, "static_permittivity_tensor": [[7.04, 0, 0], [0, 7.04, 0], [0, 0, 7.47]], "electronic_permittivity_tensor": [[4.59, 0, 0], [0, 4.59, 0], [0, 0, 4.62]], "born_charges_e": [{"site": "Mg1", "mean": 1.93, "tensor": [[1.83, 0, 0], [0, 1.83, 0], [0, 0, 2.12]]}, {"site": "Mg2", "mean": 1.95, "tensor": [[1.88, 0, 0], [0, 1.88, 0], [0, 0, 2.09]]}, {"site": "Mg3", "mean": 1.95, "tensor": [[1.88, 0, 0], [0, 1.88, 0], [0, 0, 2.09]]}, {"site": "Mg4", "mean": 1.88}, {"site": "Mg5", "mean": 1.86, "tensor": [[1.83, 0, 0], [0, 1.83, 0], [0, 0, 1.9]]}, {"site": "Mg6", "mean": 1.95, "tensor": [[1.88, 0, 0], [0, 1.88, 0], [0, 0, 2.09]]}, {"site": "Mg7", "mean": 1.95, "tensor": [[1.88, 0, 0], [0, 1.88, 0], [0, 0, 2.09]]}, {"site": "Mg8", "mean": 1.95, "tensor": [[1.88, 0, 0], [0, 1.88, 0], [0, 0, 2.09]]}, {"site": "Cd1", "mean": 2.05, "tensor": [[2.15, 0, 0], [0, 2.15, 0], [0, 0, 1.85]]}, {"site": "Cd2", "mean": 2.05, "tensor": [[2.15, 0, 0], [0, 2.15, 0], [0, 0, 1.84]]}, {"site": "Se1", "mean": -1.95, "tensor": [[-1.88, 0, 0], [0, -1.88, 0], [0, 0, -2.09]]}, {"site": "Se2", "mean": -1.95, "tensor": [[-1.88, 0, 0], [0, -1.88, 0], [0, 0, -2.09]]}, {"site": "Se3", "mean": -1.95, "tensor": [[-1.89, 0, 0], [0, -1.89, 0], [0, 0, -2.08]]}, {"site": "Se4", "mean": -2.04, "tensor": [[-2.12, 0, 0], [0, -2.12, 0], [0, 0, -1.87]]}, {"site": "Se5", "mean": -2.04, "tensor": [[-2.11, 0, 0], [0, -2.11, 0], [0, 0, -1.89]]}, {"site": "Se6", "mean": -1.94, "tensor": [[-1.89, 0, 0], [0, -1.89, 0], [0, 0, -2.05]]}, {"site": "Se7", "mean": -1.95, "tensor": [[-1.88, 0, 0], [0, -1.88, 0], [0, 0, -2.09]]}, {"site": "Se8", "mean": -1.95, "tensor": [[-1.88, 0, 0], [0, -1.88, 0], [0, 0, -2.09]]}, {"site": "Se9", "mean": -1.87, "tensor": [[-1.86, 0, 0], [0, -1.86, 0], [0, 0, -1.91]]}, {"site": "Se10", "mean": -1.86}], "infrared_active_frequencies_cm-1": [18, 18, 30, 36, 42, 44, 44, 45, 51, 56, 59, 80, 93, 121, 132, 148, 156, 166, 175, 175, 187, 199, 271, 272, 273, 273, 274, 275, 275, 278, 279, 299, 305, 313, 320, 321, 329, 334], "permittivity_that_each_adds": [0.0, 0.0, 0.0, 0.0, 0.02, 0.0, 0.0, 0.0, 0.0, 0.0, 0.0, 0.0, 0.0, 0.0, 0.01, 0.04, 0.0, 0.01, 0.0, 0.37, 0.19, 0.0, 0.0, 0.0, 0.01, 0.68, 0.02, 0.05, 0.74, 0.21, 0.2, 0.0, 0.0, 0.0, 0.0, 0.01, 0.0, 0.0], "other_optical_frequencies_cm-1": [], "highest_polar_longitudinal_frequency_cm-1": 338}, "ground_state": {"method": "r²SCAN+rVV10", "program": "dft", "energy_above_hull_meV_per_atom": 17, "magnetic_order": "none"}, "notes_on_the_results": {"notes": ["Of the 2.59 that the ions add to the mean permittivity, 0.74 comes from the vibration at 275 cm⁻¹ (kinetic energy 76% Mg and 24% Se), 0.68 from that at 273 cm⁻¹ (80% Mg and 19% Se) and 0.37 from that at 175 cm⁻¹ (62% Se and 38% Cd). The polar vibrations' mean frequency, weighted by what each adds and taken over inverse squares, is 241 cm⁻¹. That leaves out those under 175 cm⁻¹, which together add only 0.10.", "The lowest optical vibration's kinetic energy is 64% Se, 21% Cd and 15% Mg, and the highest one's 78% Mg and 22% Se.", "The lowest frequency is too near zero to tell whether the crystal would distort, since for such a vibration a real one under 20 cm⁻¹ can't be told from an imaginary one."]}, "run_times": {"this_property": ["r²SCAN+rVV10 finite-difference Γ-point phonons with their ground state (20 atoms, 49 k-points): 8.6 min on 16 vCPUs (AMD EPYC).", "r²SCAN DFPT permittivity and Born charges with their ground state (20 atoms, 49 k-points, further k-points of its own for the field's response): 2.6 min on 16 vCPUs (AMD EPYC).", "Together these used 3.0 vCPU-hours."]}}